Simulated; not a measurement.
{"material": "amorphous Si₆₇Ba₃₃ oxide", "family": "optical oxide films and glasses", "design": {"base": "Si", "second": "Ba", "second_percent": 33, "third": null, "third_percent": 0, "fourth": null, "fourth_percent": 0}, "nominal_atomic_percent": {"Ba": 12.36, "O": 62.55, "Si": 25.09}, "method": "One cell of this glass, which learned potentials quenched from the melt and DFT then relaxed. One cell's values scatter about the glass's. Springs kept the hot anions from pairing. So fast a quench leaves more disorder than a real glass has, and the composition may really crystallise or unmix. VASP then calculated the cells in r²SCAN+rVV10 at one k-point, without spin. A cell counts as relaxed if no force is over 0.15 eV/Å. A learned potential proposes how the ions follow a strain or a field, and directions in which it slides are pinned. That can leave one cell's modulus a fifth too high. The moduli are Voigt's averages, an upper bound. Neighbours are counted within 1.32 times the cation's usual distance to its three nearest anions, and their means are over the cations. The mean bond length averages each kind of bond's median. The formation energy is from the elements' crystals and molecules, whose runs had their own cutoff and k-meshes, with no correction. The electrons' responses are plain r²SCAN's. The spectrum is of independent electrons on a finer mesh, with the empty bands raised by HSE06's shift. Tauc's line is fitted where α is 30,000 to 200,000 per cm, and no gap is given where it ends well below the cells' lowest transitions. The index is at 633 nm, from ε∞ in a finite field, with that spectrum's dispersion.", "check_against_measurements": {"summary": "Against measurements on dense films and bulk glasses of oxides and oxynitrides, this method's mean error, and its root-mean-square error in a change, were: density 1% low and 5% (45 cases); Young's modulus 18% low and 21% (29 cases); index 1% high and 3% (34 cases); dielectric constant κ 3% low and 37% (76 cases); Tauc gap 13% low and 23% (31 cases, and 1 with no value). Over amorphous materials of all sorts, they were 1% high and 2% for 50 bond lengths, and 1% high and 13% for 53 coordination numbers. No formation energy or thermal conductivity was compared.", "properties": {"density": {"bar": "met", "least_change_taken_as_resolved": "12%"}, "Young's modulus": {"bar": "missed, with an error in a change of 21% (23% among films), against a bar of 11% and 64% for predicting no change", "least_change_taken_as_resolved": "26%"}, "refractive index": {"bar": "missed, with an error in a change of 4.1% among films, against a bar of 3.5% and 19% for predicting no change", "least_change_taken_as_resolved": "7%"}, "dielectric constant κ": {"bar": "missed, with an error in a change of 37% (45% among films), against a bar of 15% and 90% for predicting no change", "least_change_taken_as_resolved": "57%"}, "Tauc gap": {"bar": "missed, with an error in a change of 23%, against a bar of 9% and 39% for predicting no change", "least_change_taken_as_resolved": "26%"}, "mean bond length": {"bar": "missed, with an error in a change of 2.7% among films, against a bar of 2% and 22% for predicting no change", "least_change_taken_as_resolved": "4%"}, "mean coordination number": {"bar": "missed, with an error in a change of 13% (15% among films), against a bar of 10% and 69% for predicting no change", "least_change_taken_as_resolved": "17%"}}}, "atoms_in_the_cell": {"Ba": 12, "O": 62, "Si": 25}, "density_g_per_cm3": 3.583, "youngs_modulus_gpa": 59.35, "mean_coordination": 5.189, "mean_bond_length_angstrom": 2.195, "formation_energy_ev_per_atom": -3.139, "bulk_modulus_gpa": 41.431, "shear_modulus_gpa": 23.528, "failures": [], "structure_from_the_learned_potential": {"cubic_cell_side_angstrom": 11.61, "positions_angstrom": {"Ba": [[10.905, 6.469, 11.157], [9.582, 11.01, 5.879], [2.16, 10.561, 5.251], [8.31, 10.755, 10.565], [4.057, 4.536, 0.871], [0.497, 2.487, 4.323], [4.358, 0.899, 10.957], [3.901, 7.932, 9.172], [8.095, 2.79, 3.82], [2.266, 4.309, 8.193], [7.188, 9.703, 3.001], [9.534, 5.229, 6.58]], "O": [[8.529, 5.581, 9.62], [11.556, 11.444, 1.405], [6.343, 5.353, 8.221], [10.328, 0.62, 3.643], [6.017, 7.368, 5.783], [6.632, 7.385, 9.94], [8.953, 5.977, 2.312], [5.383, 2.825, 8.388], [1.937, 6.994, 11.406], [6.821, 3.788, 10.297], [2.574, 1.004, 3.684], [4.025, 8.35, 0.571], [1.155, 7.221, 4.611], [6.538, 6.693, 3.273], [4.621, 5.506, 4.778], [10.16, 7.105, 4.398], [2.493, 5.451, 3.184], [0.519, 10.807, 8.279], [9.874, 1.94, 1.516], [7.913, 7.332, 7.612], [1.596, 0.43, 11.048], [2.318, 4.229, 5.591], [7.408, 0.218, 4.556], [5.101, 10.766, 1.367], [9.64, 9.886, 8.563], [6.964, 6.349, 0.686], [8.665, 2.034, 10.674], [11.54, 5.683, 8.671], [0.651, 0.925, 6.344], [1.72, 9.644, 0.391], [7.681, 1.36, 7.958], [8.059, 9.015, 5.482], [8.924, 11.049, 1.567], [9.521, 4.119, 11.393], [11.438, 9.454, 5.045], [2.067, 7.916, 2.299], [3.871, 2.031, 1.45], [6.773, 4.254, 2.183], [6.243, 9.394, 7.441], [11.162, 10.336, 10.665], [1.113, 1.765, 8.838], [2.365, 2.984, 10.719], [5.083, 10.973, 5.565], [10.287, 1.07, 8.197], [2.08, 6.917, 7.804], [5.227, 1.178, 3.577], [3.824, 3.363, 3.57], [11.232, 7.383, 6.722], [10.318, 4.474, 4.058], [5.366, 0.235, 8.038], [11.366, 2.301, 11.038], [0.014, 6.188, 2.434], [5.92, 1.845, 6.01], [4.94, 10.069, 10.4], [9.082, 3.459, 8.625], [9.379, 2.532, 6.205], [0.192, 8.306, 9.117], [6.594, 8.899, 0.466], [8.885, 8.057, 11.269], [3.604, 9.882, 7.416], [7.308, 5.044, 5.188], [4.364, 4.83, 9.838]], "Si": [[1.442, 6.682, 3.122], [11.12, 9.789, 9.086], [7.314, 5.73, 2.157], [11.378, 7.894, 5.185], [7.113, 8.324, 6.522], [3.31, 4.627, 4.428], [8.458, 3.878, 10.103], [5.087, 9.596, 0.313], [5.035, 10.471, 7.158], [6.158, 6.063, 4.791], [6.115, 1.609, 7.593], [7.389, 6.437, 8.855], [10.232, 5.871, 3.312], [10.128, 0.345, 2.091], [5.677, 4.229, 9.211], [5.919, 0.618, 4.904], [2.401, 8.19, 0.72], [0.524, 7.052, 8.07], [0.69, 10.848, 0.114], [9.881, 2.508, 0.012], [0.27, 0.759, 7.867], [7.378, 7.634, 11.409], [3.797, 1.797, 3.027], [9.13, 2.116, 7.711], [1.22, 1.937, 10.483]]}}, "structure_relaxed_by_dft": {"cubic_cell_side_angstrom": 11.571, "positions_angstrom": {"Ba": [[10.846, 6.469, 11.115], [9.555, 10.975, 5.875], [2.18, 10.51, 5.145], [8.26, 10.731, 10.502], [4.08, 4.543, 0.878], [0.492, 2.47, 4.3], [4.361, 0.928, 10.9], [3.875, 7.906, 9.146], [8.072, 2.773, 3.795], [2.266, 4.287, 8.175], [7.18, 9.674, 3.001], [9.485, 5.221, 6.553]], "O": [[8.511, 5.58, 9.606], [11.517, 11.388, 1.414], [6.35, 5.337, 8.179], [10.279, 0.604, 3.647], [5.992, 7.352, 5.78], [6.595, 7.377, 9.903], [8.909, 5.955, 2.293], [5.368, 2.827, 8.37], [1.921, 6.921, 11.37], [6.797, 3.798, 10.283], [2.568, 0.998, 3.632], [4.009, 8.289, 0.542], [1.138, 7.168, 4.603], [6.501, 6.684, 3.265], [4.587, 5.504, 4.781], [10.109, 7.079, 4.375], [2.475, 5.397, 3.173], [0.518, 10.749, 8.242], [9.868, 1.947, 1.53], [7.908, 7.331, 7.594], [1.602, 0.411, 11.016], [2.3, 4.183, 5.581], [7.405, 0.217, 4.561], [5.006, 10.695, 1.447], [9.592, 9.841, 8.523], [6.928, 6.345, 0.677], [8.643, 2.041, 10.644], [11.487, 5.642, 8.63], [0.672, 0.904, 6.302], [1.697, 9.577, 0.393], [7.66, 1.358, 7.939], [8.051, 8.977, 5.449], [8.873, 11.035, 1.539], [9.498, 4.12, 11.38], [11.399, 9.43, 4.996], [2.077, 7.87, 2.3], [3.9, 2.045, 1.426], [6.714, 4.243, 2.169], [6.234, 9.38, 7.423], [11.107, 10.307, 10.628], [1.141, 1.742, 8.801], [2.387, 2.963, 10.689], [5.068, 10.936, 5.55], [10.272, 1.07, 8.174], [2.072, 6.882, 7.76], [5.232, 1.161, 3.55], [3.846, 3.339, 3.573], [11.176, 7.375, 6.704], [10.275, 4.447, 4.039], [5.336, 0.242, 8.02], [11.339, 2.292, 10.992], [0.007, 6.158, 2.411], [5.892, 1.85, 5.989], [4.912, 10.068, 10.39], [9.058, 3.46, 8.602], [9.36, 2.528, 6.182], [0.188, 8.263, 9.098], [6.564, 8.901, 0.472], [8.848, 8.069, 11.219], [3.577, 9.842, 7.388], [7.279, 5.024, 5.164], [4.349, 4.854, 9.795]], "Si": [[1.434, 6.636, 3.112], [11.072, 9.745, 9.055], [7.269, 5.718, 2.146], [11.328, 7.869, 5.164], [7.099, 8.307, 6.503], [3.3, 4.594, 4.423], [8.437, 3.875, 10.084], [5.043, 9.57, 0.341], [5.009, 10.437, 7.142], [6.126, 6.05, 4.782], [6.093, 1.61, 7.571], [7.375, 6.434, 8.829], [10.186, 5.846, 3.291], [10.091, 0.341, 2.089], [5.664, 4.236, 9.184], [5.909, 0.616, 4.887], [2.388, 8.128, 0.713], [0.515, 7.016, 8.039], [0.684, 10.796, 0.116], [9.864, 2.512, 0.024], [0.291, 0.742, 7.828], [7.341, 7.636, 11.371], [3.809, 1.787, 2.999], [9.113, 2.115, 7.691], [1.236, 1.919, 10.446]]}}, "run_times": ["melt and quench on the learned potential PET-MAD-S 1.6 (with VASP's single points, to correct its pressure), 5 runs (99 to 101 atoms): 7,138 to 9,799 s each on 4 vCPUs (AMD EPYC).", "r²SCAN+rVV10 relaxation in VASP, 6 runs (99 to 101 atoms): 345 to 860 s each on 16 vCPUs (AMD EPYC, Intel Xeon).", "r²SCAN response to a field in VASP, 4 runs (99 to 101 atoms): 882 to 2,048 s each on 16 vCPUs (AMD EPYC, Intel Xeon).", "r²SCAN+rVV10 force constants in VASP, 4 runs (99 to 101 atoms): 624 to 961 s each on 16 vCPUs (AMD EPYC, Intel Xeon).", "r²SCAN+rVV10 elastic constants in VASP, 6 runs (99 to 101 atoms): 666 to 1,556 s each on 16 vCPUs (AMD EPYC, Intel Xeon).", "HSE06 levels in VASP, 4 runs (99 to 101 atoms): 174 to 267 s each on 16 vCPUs (AMD EPYC, Intel Xeon).", "r²SCAN optical spectrum in VASP, 4 runs (99 to 101 atoms): 443 to 633 s each on 16 vCPUs (AMD EPYC, Intel Xeon).", "melt and quench on the learned potential PET-MAD-S 1.6 (101 atoms): 3,402 s on 4 vCPUs (Intel Xeon)."]}